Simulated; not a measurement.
{"formula": "BaBiO3", "space_group": "C2/m", "property": "point defect", "of": {"defect": "N on O's site", "site": ["O", "8j", 0.0396, 0.2577, 0.3011]}, "method": {"name": "r²SCAN supercell at one k-point, searched from several starting structures in PBEsol, corrected for its size, and set against HSE06's band edges", "program": "VASP 6.6.1, with our DFT code for the band edges and the permittivity, and pydefect 0.10.1 for the correction", "known_error": "Twenty-four acceptors' levels were 0.26 eV from measured ones on average, and mostly too deep; formation energies were 0.5 eV off for Schottky and Frenkel pairs, nearly all in halides, and a like calculation of neutral oxygen vacancies was 0.8 eV off."}, "notes": ["N₂ and O₂ are taken as no richer than at 1000 K and 1 bar, and all else is at 0 K.", "Only the nearest neighbours are listed, so longer bonds may be left out."], "caution": "Some of these results are doubtful; see the notes after them.", "values": {"host_band_gap_eV": 0.68, "stable_charges": [1, 0], "further_charges_may_be_stable": true, "transition_levels": [{"charges": "+1/0", "above_valence_band_eV": null, "below_conduction_band_eV": null}], "formation_energy_with_fermi_level_at_valence_band_top_eV": {"+1": 3.42, "0": null}, "formation_energy_with_fermi_level_in_mid_gap_eV": 3.76, "growth_for_these_energies": {"favours_the_defect": "most", "chemical_potentials_from_elements_at_0_K_eV": {"N": -1.03, "O": -1.13}, "in_equilibrium_with": ["N₂ gas at 1000 K and 1 bar", "solid Ba₂Bi₂O₅ from the Materials Project"]}}, "structure": {"cell": {"a": 10.641, "b": 6.15, "c": 6.207, "beta": 125.33}, "sites": [["Ba", "4i", 0.2489, 0, 0.7425], ["Bi", "2a", 0, 0, 0], ["Bi", "2d", 0, 0.5, 0.5], ["O", "4i", 0.2606, 0, 0.1886], ["O", "8j", 0.0396, 0.2577, 0.3011]], "relaxed_in": "r²SCAN", "starting_structure": "a measured one from the Crystallography Open Database"}, "ground_state": {"method": "r²SCAN", "program": "our DFT code", "energy_above_hull_meV_per_atom": 0, "magnetic_order": "none"}, "notes_on_the_results": {"notes": ["Charges from +1 to −1 were calculated, in a supercell of 60 atoms whose images lie 10.6 Å apart. There, at one mean-value k-point, away from Γ, VASP relaxed seven defect structures with PBEsol, and then, with r²SCAN, the best at each charge that the defect held. A relaxation stops, often at its first step in the second functional, once it is predicted to gain under 4 meV more in the first or 8 meV in the second, and that gain is counted. One that runs out of steps may have up to 50 meV left. The size correction (after Kumagai and Oba) uses a static permittivity of 30 to 40 by axis. Of two sites it is on the one that is lowest at a charge of −1, by 0.04 eV in PBEsol. Its other charges were started only there, and on another site its levels may differ.", "Aligned by the mean electrostatic potential, HSE06's valence-band top lies 0.32 eV below r²SCAN's, and its conduction-band bottom 0.09 eV above r²SCAN's, whose gap is 0.28 eV with the supercell's settings. These values leave out spin–orbit coupling, which narrows the ground state's gap by 0.07 eV. Unless it is said below, a deep level stays put while those edges move, so its depth changes by that edge's shift.", "The level (+1/0) isn't settled: at a charge of 0, not every starting structure settled in the search for a distortion that traps its electron. It isn't known whether the defect can turn negative.", "At a charge of +1, it has 2 Bi at 2.15 Å, where O had 2 Bi at 2.13 to 2.30 Å.", "At a charge of +1 at least one starting structure didn't settle, or rearranged the whole cell, and is left out.", "These further numbers aren't settled. With a calculated band mass of 0.25 free-electron masses, a hydrogen-like model would bind the electron at a charge of 0 by under 0.01 eV.", "These numbers aren't settled, and are only for information. With the Fermi level at the valence-band top, the formation energy came out at 4.09 eV or less at a charge of 0. A bound isn't a run's energy, but that of the next charge with a weakly bound carrier added.", "With the Fermi level at the valence-band top, the formation energy is 4.95 eV at a charge of −1. By these runs that charge is never stable, and in a larger cell the defect may not keep it.", "The remaining notes are on the crystal's structure and ground state.", "In r²SCAN, a gap as narrow as this crystal's is often half the real one, or less."]}, "run_times": {"this_property": ["Our DFT code, r²SCAN single point, 2 runs (10 atoms): 8 s (60 k-points) and 32 s (6×6×6 k-mesh) on 4 vCPUs (Intel Xeon).", "Our DFT code, HSE06 single point with band energies (10 atoms, 105 k-points, bands at 7 k-points): 82 s on 16 vCPUs (AMD EPYC).", "Our DFT code, r²SCAN single point with band energies (10 atoms, 5×5×5 k-mesh, bands at 4 k-points): 23 s on 4 vCPUs (Intel Xeon).", "Our DFT code, r²SCAN DFPT Γ-point phonons, permittivity and Born charges with their ground state (10 atoms, 5×5×5 k-mesh, 7×7×7 k-mesh for the density and further k-points of its own for the field's response): 50 s on 16 vCPUs (AMD EPYC).", "pydefect, finite-size charge corrections, 7 runs: 2 s each on 4 vCPUs, summing to 14 s.", "Its runs, timed or not, include those on the perfect crystal, and any on an element, but not those behind its hull of competing phases."]}}